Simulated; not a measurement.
{"formula": "ZrTe", "space_group": "P6_3/mmc", "property": "band gap", "method": {"name": "HSE06, without phonons or spin–orbit coupling, but for the values that name the coupling", "program": "dft", "known_error": "In our tests HSE06 closed several narrow gaps, of up to 0.3 eV, and an optical one of 0.75 eV. A zero can also be false where the real crystal has a lower symmetry."}, "notes": ["The calculation keeps the crystal's symmetry, so it could miss a gap that needs orbitals or charges to order, or atoms to pair.", "The remaining notes are on the crystal's structure and ground state.", "A real form can lie above another if it is made at high pressure or temperature. DFT can also misrank two forms, as r²SCAN puts rutile above anatase, and hcp Co above bcc."], "structure": {"cell": {"a": 3.759, "c": 7.882}, "sites": [["Zr", "2a", 0, 0, 0], ["Te", "2c", "1/3", "2/3", 0.25]], "relaxed_in": "r²SCAN", "starting_structure": "a calculated one from the Alexandria database"}, "values": {"band_gap_eV": 0.0, "band_gap_with_spin_orbit_eV": 0.0}, "ground_state": {"method": "r²SCAN", "program": "dft", "energy_above_hull_meV_per_atom": 82, "band_gap_eV": 0.0, "band_gap_with_spin_orbit_eV": 0.0, "magnetic_order": "none"}, "notes_on_the_results": {"notes": ["When HSE06 is made self-consistent with spin–orbit coupling, there is still no gap.", "The remaining notes are on the crystal's structure and ground state.", "The crystal lies 82 meV per atom above another structure of this formula, a measured one (COD 1541211) in space group P-6m2."]}, "run_times": {"this_property": ["HSE06 single point with band energies (4 atoms, 196 k-points, bands at 7 k-points): 21 s on 16 vCPUs (AMD EPYC).", "r²SCAN+SOC single point with band energies (4 atoms, 405 k-points, with a search for the band edges over many further k-points): 6 s on 16 vCPUs (AMD EPYC).", "HSE06+SOC single point with band energies (4 atoms, 196 k-points, bands at 3 k-points): 1.9 min on 16 vCPUs (AMD EPYC).", "Together these used 38 vCPU-minutes."]}}